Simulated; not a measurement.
{"formula": "TiVPt14", "space_group": "P4/mmm", "property": "electric field gradients and quadrupole couplings", "method": {"name": "r²SCAN", "program": "dft", "known_error": "In our tests on 74 crystals, none a known magnet or with a U, 83 quadrupole couplings lay typically 10% from the measured ones, but small ones can be far off, and in four salts with nearly degenerate d orbitals Fe's Mössbauer splittings were mostly 1.6 to 3 times too large."}, "notes": ["Spin–orbit coupling is left out, which can move the gradients at and beside Pt. In our tests it moved some heavy elements' by next to nothing, and Bi's in Bi₂Se₃ by over half.", "The gradients are those of the magnetic state, whose order, uneven filling of the orbitals or slight distortion can give a site a gradient or an asymmetry that the structure's symmetry forbids.", "The remaining notes are on the crystal's structure and ground state.", "r²SCAN can give a metal moments that are too large, or that the real one lacks, and can choose the wrong order."], "caution": "Some of these results are doubtful; see the notes after them.", "values": {"sites": null}, "structure": {"cell": {"a": 5.521, "c": 7.913}, "sites": [["Ti", "1a", 0, 0, 0], ["V", "1c", 0.5, 0.5, 0], ["Pt", "1b", 0, 0, 0.5], ["Pt", "1d", 0.5, 0.5, 0.5], ["Pt", "2e", 0, 0.5, 0.5], ["Pt", "2f", 0, 0.5, 0], ["Pt", "8r", 0.2508, 0.2508, 0.2403]], "relaxed_in": "r²SCAN", "starting_structure": "a calculated one from the Alexandria database"}, "ground_state": {"method": "r²SCAN", "program": "dft", "energy_above_hull_meV_per_atom": 28, "magnetic_order": "antiferromagnetic"}, "notes_on_the_results": {"notes": ["The gradients are for atoms at rest. Vzz is the tensor's principal value of largest size, in 10²¹ V/m², and η its asymmetry. A site's number counts its element's sites in the structure's order. None is given as a value, since a gradient at Pt didn't settle.", "The gradient at Pt1 didn't settle, since its Vzz of about +0.02 changes by 0.19 on a coarser mesh of k-points.", "The gradient at Pt2 didn't settle, since its Vzz of about −1.24 changes by 0.78 on a coarser mesh of k-points.", "At Pt3, Vzz = +3.81 along c and η = 0.07. A coarser mesh of k-points changes it by 23%.", "At Pt4, Vzz = −9.86 along c and η = 0.33.", "At Pt5, Vzz = −2.11 at right angles to c and η = 0.65. A coarser mesh of k-points changes it by 8%.", "Vzz at other sites: Ti −1.08, V −0.93.", "At another element's site that isn't called unsure, a coarser mesh of k-points may change the gradient by up to a quarter, or by 0.04 × 10²¹ V/m² where it is small."]}, "run_times": {"this_property": ["r²SCAN single point with electric field gradients, 2 runs (32 atoms, spin-polarised, 800 eV cutoff): 4.1 min (128 k-points) and 9.0 min (200 k-points) on 16 vCPUs (Intel Xeon).", "r²SCAN single point, 2 runs (32 atoms, 432 k-points, spin-polarised): 2.6 to 7.4 min each on 16 vCPUs.", "Together these used 6.2 vCPU-hours."]}}